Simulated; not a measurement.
{"formula": "YMgGa2", "space_group": "P4/mmm", "property": "plasma frequency and Fermi velocity", "method": {"name": "r²SCAN", "program": "The DFT code and BoltzTraP2 26.3.1", "known_error": "In our tests on 28 metals, its plasma frequencies missed the measured ones by 13% in the median and were mostly too high, most of all in the magnets Fe and FeSn, at 1.7 and 2.6 times the measured."}, "notes": ["BoltzTraP2 interpolated the bands from 245 irreducible k-points. The sums over the Fermi surface are at 300 K, without spin–orbit coupling. The plasma frequency is Drude's, unscreened. All electrons are taken to have one mean free path λ, which isn't calculated. Correlations that make electrons heavier are left out."], "structure": {"cell": {"a": 4.408, "c": 4.17}, "sites": [["Y", "1a", 0, 0, 0], ["Mg", "1c", 0.5, 0.5, 0], ["Ga", "2e", 0, 0.5, 0.5]], "relaxed_in": "r²SCAN", "starting_structure": "a calculated one from the Alexandria database"}, "values": {"plasma_frequency_eV": 5.44, "rms_fermi_velocity_1e5_m_per_s": 9.04, "resistivity_times_mean_free_path_1e-16_ohm_m2": 15.7, "lowest_plasma_frequency_eV": 5.37, "highest_plasma_frequency_eV": 5.59, "resistivity_times_mean_free_path_along_best_axis_1e-16_ohm_m2": 14.2, "resistivity_times_mean_free_path_along_worst_axis_1e-16_ohm_m2": 16.6}, "ground_state": {"method": "r²SCAN", "program": "dft", "energy_above_hull_meV_per_atom": 80, "magnetic_order": "none"}, "notes_on_the_results": {"notes": ["The plasma frequency is 5.37 eV in the ab plane and 5.59 along c, with a root mean square of 5.44. On their own k-mesh, these sums have 0.28 states per eV and atom at the Fermi level.", "The resistivity times λ is 16.6 × 10⁻¹⁶ Ω m² in the ab plane and 14.2 along c, with a harmonic mean of 15.7."]}, "run_times": {"this_property": ["r²SCAN single point with band energies, 3 runs (4 atoms, 588 k-points): from 10 s (bands at 100 k-points) to 14 s (bands at 320 k-points) on 4 vCPUs (AMD EPYC), summing to 35 s.", "BoltzTraP2, band interpolation and Boltzmann transport, 2 runs (4 atoms, 4 bands): 8 s (100 irreducible k-points) and 9 s (245 irreducible k-points) on 4 vCPUs (AMD EPYC).", "Together these used 3.5 vCPU-minutes."]}}